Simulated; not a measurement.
{"formula": "MgHfN2", "space_group": "I4_1/amd", "property": "dielectric response", "method": {"name": "r²SCAN perturbation theory, at 0 K", "program": "dft", "known_error": "In our tests against measurements, in r²SCAN, electronic permittivities over 5, in transition metals' compounds, were typically 16% too high (12 crystals), and static ones over 40 were from 6 to 130% too high, the largest worst (8, mostly measured at room temperature)."}, "notes": ["In our tests on crystals that have gaps under 1.5 eV and no Pb or Bi, the electronic permittivity was up to 40% off.", "The indices and the reflectance, at normal incidence, hold well below the gap and above the vibrations, and the polarisability is by Clausius and Mossotti's relation. A single permittivity is a mean over directions, and the single index and the reflectance follow from the mean electronic permittivity. The principal indices are listed lowest first, and the birefringence is their spread.", "Tensors have x along a and y in the plane of a and b, and a Born tensor is that of the atom at its site's listed position, with a row for each direction of the field.", "The listed frequencies are harmonic, at Γ and transverse, with each degenerate set given once. Stability away from Γ wasn't calculated.", "The values leave out spin–orbit coupling.", "The remaining notes are on the crystal's structure and ground state.", "The gap in r²SCAN is typically 20 to 30% too narrow, by our tests."], "values": {"static_permittivity": 43.0, "electronic_permittivity": 7.44, "ionic_permittivity": 35.5, "refractive_index": 2.73, "principal_refractive_indices": [2.661, 2.76, 2.76], "birefringence": 0.099, "reflectance_below_the_gap": 0.215, "electronic_polarisability_Å3_per_formula_unit": 7.27, "static_permittivity_tensor": [[45.6, 0, 0], [0, 45.6, 0], [0, 0, 37.7]], "electronic_permittivity_tensor": [[7.62, 0, 0], [0, 7.62, 0], [0, 0, 7.08]], "born_charges_e": [{"site": "Mg", "mean": 2.01, "tensor": [[1.89, 0, 0], [0, 1.89, 0], [0, 0, 2.23]]}, {"site": "Hf", "mean": 5.59, "tensor": [[5.91, 0, 0], [0, 5.91, 0], [0, 0, 4.95]]}, {"site": "N", "mean": -3.8, "tensor": [[-5.16, 0, 0], [0, -2.65, 0], [0, 0, -3.59]]}], "infrared_active_frequencies_cm-1": [207, 218, 314, 379, 533], "permittivity_that_each_adds": [3.67, 17.6, 6.52, 7.3, 0.46], "other_optical_frequencies_cm-1": [133, 202, 257, 328, 420, 539, 547, 553, 576], "highest_polar_longitudinal_frequency_cm-1": 723}, "structure": {"origin_choice": 2, "cell": {"a": 4.418, "c": 9.143}, "sites": [["Mg", "4a", 0, 0.75, 0.125], ["Hf", "4b", 0, 0.25, 0.375], ["N", "8e", 0, 0.25, 0.1353]], "relaxed_in": "r²SCAN", "starting_structure": "a calculated one from the Open Quantum Materials Database"}, "ground_state": {"method": "r²SCAN", "program": "dft", "energy_above_hull_meV_per_atom": 0, "magnetic_order": "none"}, "notes_on_the_results": {"notes": ["Of the 35.5 that the ions add to the mean permittivity, 17.6 comes from the vibration at 218 cm⁻¹ (kinetic energy 51% N, 27% Mg and 22% Hf), 7.30 from that at 379 cm⁻¹ (62% Mg and 37% N) and 6.52 from that at 314 cm⁻¹ (82% N and 16% Hf). The lowest vibration that adds 0.1 or more is at 207 cm⁻¹ (88% Mg), and adds 3.67. The polar vibrations' mean frequency, weighted by what each adds and taken over inverse squares, is 249 cm⁻¹.", "The lowest optical vibration's kinetic energy is 99% Hf, and the highest one's 96% N.", "The structure's symmetry forbids piezoelectricity."]}, "run_times": {"this_property": ["r²SCAN DFPT Γ-point phonons, permittivity and Born charges with their ground state (8 atoms, 245 k-points, 480-point k-mesh for the field's response in a reduced basis): 2.2 min on 16 vCPUs (AMD EPYC)."]}}